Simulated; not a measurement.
{"formula": "Fe2Ti3Nb(PO4)6", "space_group": "P1", "property": "refractive index and optical absorption", "method": {"name": "r²SCAN+U by independent particles, moved to HSE06's gap, without excitons, local fields, phonons or spin–orbit coupling", "program": "dft", "known_error": "We have no test on magnets, and in our tests on 54 other crystals with direct gaps over 1.2 eV, it missed the refractive index measured below the gap by 3% on average."}, "notes": ["The onsets share the error of HSE06's gap. In our tests on 44 magnetic insulators of 3d metals, HSE06 missed the measured gap, mostly an edge of absorption, by 0.7 eV on average, and was usually too wide.", "The remaining notes are on the crystal's structure and ground state.", "r²SCAN+U can choose the wrong magnetic order, or give one to a crystal that really has none.", "With a U, an order of the d orbitals can distort a crystal far more than it really does."], "caution": "Some of these results are doubtful; see the notes after them.", "values": {"refractive_index_at_long_wavelengths": 1.93, "electronic_permittivity": 3.73, "refractive_index_at_589_nm": 1.74, "refractive_index_at_589_nm_by_polarisation": {"at 32° from c": 1.71, "at 53° from a": 1.75, "at 58° from c": 1.77}, "birefringence_at_long_wavelengths": 0.389, "birefringence_at_589_nm": 0.065, "abbe_number": null, "onset_of_direct_absorption_at_1_per_μm_eV": 1.48, "onset_above_band_gap_eV": 0.0, "onset_of_direct_absorption_at_10_per_μm_eV": 1.48, "direct_absorption_at_589_nm_per_μm": 1.5, "efficiency_of_an_ideal_solar_cell_0.5_μm_thick_by_direct_absorption_percent": 23.1}, "structure": {"cell": {"a": 8.492, "b": 8.541, "c": 8.563, "alpha": 61.2, "beta": 61.34, "gamma": 61.36}, "sites": [["Fe", "1a", 0, 0, 0], ["Fe", "1a", 0.4993, 0.4986, 0.4956], ["Ti", "1a", 0.1428, 0.1442, 0.1428], ["Ti", "1a", 0.6448, 0.6446, 0.6452], ["Ti", "1a", 0.8611, 0.8579, 0.8581], ["Nb", "1a", 0.3588, 0.3579, 0.3567], ["P", "1a", 0.0407, 0.4583, 0.7557], ["P", "1a", 0.2543, 0.9486, 0.5434], ["P", "1a", 0.456, 0.7578, 0.036], ["P", "1a", 0.5481, 0.2522, 0.9506], ["P", "1a", 0.7574, 0.0387, 0.4582], ["P", "1a", 0.9481, 0.5441, 0.2534], ["O", "1a", 0.0088, 0.6122, 0.817], ["O", "1a", 0.0505, 0.2661, 0.9108], ["O", "1a", 0.0979, 0.9395, 0.7356], ["O", "1a", 0.1073, 0.4983, 0.3234], ["O", "1a", 0.1933, 0.986, 0.3862], ["O", "1a", 0.2351, 0.4391, 0.5934], ["O", "1a", 0.2617, 0.9127, 0.0467], ["O", "1a", 0.3247, 0.1072, 0.4976], ["O", "1a", 0.3903, 0.1904, 0.9883], ["O", "1a", 0.416, 0.7561, 0.5624], ["O", "1a", 0.437, 0.5963, 0.2294], ["O", "1a", 0.5028, 0.3214, 0.1088], ["O", "1a", 0.5056, 0.6856, 0.8793], ["O", "1a", 0.5671, 0.4133, 0.7594], ["O", "1a", 0.5952, 0.2331, 0.4389], ["O", "1a", 0.6107, 0.8207, 0.0025], ["O", "1a", 0.6847, 0.8808, 0.5089], ["O", "1a", 0.7417, 0.0945, 0.9429], ["O", "1a", 0.7555, 0.5628, 0.415], ["O", "1a", 0.8197, 0.0063, 0.6119], ["O", "1a", 0.8822, 0.5092, 0.6833], ["O", "1a", 0.9112, 0.0506, 0.2652], ["O", "1a", 0.9409, 0.7356, 0.0958], ["O", "1a", 0.9852, 0.3869, 0.193]], "relaxed_in": "r²SCAN+U (U = 2.5 eV on Fe and 1.4 eV on Ti)", "starting_structure": "a calculated one from the Alexandria database"}, "ground_state": {"method": "r²SCAN+U", "program": "dft", "energy_above_hull_meV_per_atom": 31, "magnetic_order": "antiferromagnetic", "kind_of_order_is_decided_in_this_method": false}, "notes_on_the_results": {"notes": ["Every transition is moved up by 0.91 eV, which makes the least direct gap 1.48 eV, as in HSE06. That is also its band gap.", "The transition across r²SCAN+U's least direct gap is weak: its Kane energy 2|p|²/m is 0.07 eV, as a mean over polarisations. No transition at that point up to 3.0 eV higher has a mean Kane energy of 1 eV. But absorption is strong just above that gap, so the transition across the least direct gap doesn't describe the edge.", "Some polarisation reaches 1 per μm at 1.48 eV, and at 1.77 eV all of them do, a spread of 0.29 eV. The first polarisation lies at 36° from b and the last at 54° from a, 90° apart. In between, the strongest absorption falls back to 0.48 per μm, at 1.60 eV.", "Up to 8 eV, the mean ε₂, smoothed by 0.1 eV, has peaks of 1.4 at 2.5 eV, 0.83 at 3.1 eV and 2.2 at 5.8 eV.", "Light of 589 nm lies above the direct gap, so the index there is the real part of a complex one, which we haven't tested and which can change fast with the wavelength. The mean index doesn't rise from 656 nm to 486, where it is 1.62 and 0.98, so it has no Abbe number.", "Sunlight (AM1.5G) offers 29.8 mA/cm² above the band gap of 1.48 eV, of which a film 500 nm thick on a mirror, with no reflection at its front, absorbs 21.4. With only the radiative loss of a perfect absorber with that gap, a film's efficiency would be 23.1%. That is as uncertain as the absorption near the edge.", "The shift exceeds the gap that it corrects, so the strength of the absorption near the edge is uncertain. Where that absorption is strong, the index is uncertain too, even at long wavelengths. In a magnet one shift for all transitions is crude, and those within an ion's own shell, which colour many such crystals, are missing.", "HSE06 can hold up moments and open a false gap in a compound of a 4d or 5d metal that is really a metal, as many ruthenates and molybdates are.", "The remaining notes are on the crystal's structure and ground state.", "The crystal's structure is within 0.1 Å of space group R3.", "The crystal's relaxation began in space group R3 with 36 atoms in the primitive cell, and didn't keep that symmetry.", "The magnetic order is undecided, since the lowest states are too close to rank with confidence.", "The crystal has moments on Nb, which has no U, and in our tests on such compounds the gap in r²SCAN+U was typically a third of HSE06's."]}, "run_times": {"this_property": ["HSE06 single point with band energies (72 atoms, 6 k-points, bands at 7 k-points, spin-polarised): 4.2 min on 32 vCPUs (AMD EPYC).", "r²SCAN+U single point with independent-particle optics (72 atoms, 72 k-points, 36-point k-mesh for the optics, 515 bands, k·p interpolation between the k-points, spin-polarised): 15 min on 16 vCPUs (AMD EPYC).", "r²SCAN+U single point with independent-particle optics (72 atoms, 72 k-points, 1 k-point for the optics, 149 empty bands, spin-polarised): 1.9 h on 16 vCPUs (AMD EPYC).", "Together these used 36 vCPU-hours."]}}